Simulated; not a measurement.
{"formula": "CsInSnBr6", "space_group": "P312", "property": "relaxed structure and formation energy", "method": {"name": "r²SCAN+rVV10", "program": "dft"}, "notes": ["A learned potential took the relaxation's first steps, and DFT finished it. No distortion of lower symmetry was looked for, except any that an order of spins or orbitals brings, so the crystal may be unstable against one.", "The values with spin–orbit coupling rest on a further run, with no atom moved. All the others leave it out.", "The hull is built from a list of measured and predicted phases of these elements, in the same method. Most of those were relaxed by a learned potential and then loosely by DFT, which in a few left the potential's cell as it was.", "The formation energy is relative to bcc Cs, fcc In, grey Sn and solid Br₂.", "Our list of phases has no other structure of this formula, so none was compared.", "The gap of a halide in r²SCAN+rVV10 is typically 25 to 35% too narrow, by our tests."], "structure": {"cell": {"a": 7.374, "c": 7.767}, "sites": [["Cs", "1a", 0, 0, 0], ["In", "1d", "1/3", "2/3", 0.5], ["Sn", "1f", "2/3", "1/3", 0.5], ["Br", "6l", 0.0291, 0.3828, 0.2949]], "relaxed_in": "r²SCAN+rVV10", "before_relaxation": {"source": "a calculated one from the Alexandria database", "space_group": "P312", "cell": {"a": 7.547, "c": 7.918}, "sites": [["Cs", "1a", 0, 0, 0], ["In", "1d", "1/3", "2/3", 0.5], ["Sn", "1f", "2/3", "1/3", 0.5], ["Br", "6l", 0.0284, 0.3881, 0.2969]]}}, "values": {"formation_energy_eV_per_atom": -1.154, "energy_above_hull_meV_per_atom": 70, "cohesive_energy_eV_per_atom": 2.91, "band_gap_eV": 2.36, "gap_is_direct": false, "least_direct_gap_eV": 2.58, "density_g_per_cm3": 3.84, "volume_Å3_per_atom": 40.65, "magnetic_order": "none", "formation_energy_with_spin_orbit_eV_per_atom": -1.148, "band_gap_with_spin_orbit_eV": 2.31, "least_direct_gap_with_spin_orbit_eV": 2.54, "dimensions_of_bonding": 3, "is_polar": false, "nearest_neighbours_Å": {"In–Br": 2.69, "Sn–Br": 2.97, "Cs–Br": 3.56}, "neighbours": {"Cs": "6 Br at 3.56 Å [CsBr₆ octahedron, angles 83 to 101°]", "In": "6 Br at 2.69 Å [InBr₆ octahedron, angles 88 to 95°]", "Sn": "6 Br at 2.97 Å [SnBr₆ octahedron, angles 78 to 96°]", "Br": "1 In at 2.69 Å, 1 Sn at 2.97 Å (In–Br–Sn 97°) and 1 Cs at 3.56 Å"}, "lowest_mixture_of_other_formulas": [{"formula": "Cs3In2Br9", "space_group": "P6_3/mmc", "share_of_atoms": 0.518, "formation_energy_eV_per_atom": -1.537, "structure_is_from": "Alexandria"}, {"formula": "SnBr2", "space_group": "Pnma", "share_of_atoms": 0.333, "formation_energy_eV_per_atom": -0.832, "structure_is_from": "the Materials Project"}, {"formula": "InBr3", "space_group": "C2/m", "share_of_atoms": 0.148, "formation_energy_eV_per_atom": -1.007, "structure_is_from": "the Materials Project"}], "energy_above_that_mixture_meV_per_atom": 70}, "notes_on_the_results": {"notes": ["Through its 6 Br, In shares edges with 3 Sn. Through its 6 Br, Sn shares edges with 3 In. That count leaves out Cs.", "No moments survive from a start with parallel spins.", "The band gap is indirect, from a point near k = (0.66, −0.33, 0.33) to Γ. The least direct gap lies at a point near k = (0.13, 0.07, 0). Here k is in the reciprocal axes of the conventional cell."], "on_the_method": {"known_error": "On compounds with a large volume per atom in our tests, it missed measured formation enthalpies by 0.06 eV per atom and volumes by 1.7% on average. Its competing phases and elements may have used any of our builds. Put on one zero, their energies agreed within 0.13 meV per atom in nine of ten, but about one magnetic run in fifty ended in another state."}}, "run_times": {"relaxation_and_ground_state": ["The learned potential PET-MAD, first guess at the structure, which DFT may not use (9 atoms): 14 s on 4 vCPUs (AMD EPYC).", "r²SCAN+rVV10 single point, 2 runs (9 atoms, 3×3×3 k-mesh): 8 s (spin-polarised) and 8 s on 4 vCPUs.", "r²SCAN+rVV10 relaxation (9 atoms, 3×3×3 k-mesh, 7 steps): 30 s on 4 vCPUs (Intel Xeon).", "r²SCAN+rVV10 relaxation (9 atoms, 5×5×5 k-mesh, 2 steps): 9 s on 16 vCPUs (Intel Xeon).", "r²SCAN+rVV10 single point with band energies, 2 runs (9 atoms, 3×3×3 k-mesh): 19 s (bands at 26 k-points) and 25 s (bands at 39 k-points) on 4 vCPUs (Intel Xeon).", "r²SCAN+rVV10+SOC single point with band energies (9 atoms, 3×3×3 k-mesh, bands at 11 k-points): 10 s on 16 vCPUs (Intel Xeon).", "Together these used 12 vCPU-minutes."]}}